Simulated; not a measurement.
{"formula": "La6AgSe5", "space_group": "C2/m", "property": "electric field gradients and quadrupole couplings", "method": {"name": "r²SCAN+rVV10", "program": "dft", "known_error": "In our tests on 74 crystals, 83 quadrupole couplings of various elements lay typically 10% from the measured ones, and within 25% four times in five, though small ones can be far off."}, "notes": ["The gradients are for atoms at rest. Vzz is the tensor's principal value of largest size. A coupling is the size of eQVzz/h, for the isotope's tabulated quadrupole moment Q (Stone, IAEA, INDC(NDS)-0833, 2021). A site's number counts its element's sites in the structure's order."], "caution": "Some of these results are doubtful; see the notes after them.", "structure": {"cell": {"a": 7.495, "b": 12.963, "c": 7.479, "beta": 109.5}, "sites": [["Ag", "2a", 0, 0, 0], ["La", "4i", 0.2541, 0, 0.7471], ["La", "8j", 0.2468, 0.3305, 0.7474], ["Se", "2d", 0, 0.5, 0.5], ["Se", "4g", 0, 0.3339, 0], ["Se", "4h", 0, 0.1662, 0.5]], "relaxed_in": "r²SCAN+rVV10", "starting_structure": "a calculated one from the Alexandria database"}, "values": {"sites": {"Ag": {"Vzz_1e21_V_per_m2": -0.92, "asymmetry": 0.75}, "La1": {"Vzz_1e21_V_per_m2": -2.23, "asymmetry": 0.05, "Vzz_axis": "along its bonds to Ag and Se", "isotope": "139La", "quadrupole_coupling_size_MHz": 11.1, "highest_NQR_line_MHz": 2.38}, "La2": {"Vzz_1e21_V_per_m2": -2.73, "asymmetry": 0.02, "Vzz_axis": "along its bonds to Ag and Se", "isotope": "139La", "quadrupole_coupling_size_MHz": 13.6, "highest_NQR_line_MHz": 2.91}, "Se1": {"Vzz_1e21_V_per_m2": -1.95, "asymmetry": 0.69}, "Se2": {"Vzz_1e21_V_per_m2": 0.93, "asymmetry": 0.22}, "Se3": {"Vzz_1e21_V_per_m2": -0.98, "asymmetry": 0.75}}}, "ground_state": {"method": "r²SCAN+rVV10", "program": "dft", "energy_above_hull_meV_per_atom": 23, "magnetic_order": "none"}, "notes_on_the_results": {"notes": ["At Ag, Se1, Se2 and Se3, a coarser mesh of k-points may change the gradient by up to a quarter, or by 0.04 × 10²¹ V/m² where it is small."]}, "run_times": {"this_property": ["r²SCAN+rVV10 single point with electric field gradients, 2 runs (12 atoms): 19 s (288 k-points) and 32 s (576 k-points) on 16 vCPUs (AMD EPYC)."]}}